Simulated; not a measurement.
{"property": "hyperfine couplings of a paramagnetic defect, as ESR and ENDOR would see them", "host": "tetragonal SrTiO₃", "formula": "SrTiO3", "defect": "Mg on a site of Ti", "symbol": "Mg_Ti", "charge": -1, "spin_S": "1/2", "method": "Every coupling is calculated by DFT, and not measured, in the plane-wave PAW program VASP 6.6.1 (a patched build), with the tensors as in Szász, Hornos, Marsman and Gali (Phys. Rev. B 88, 075202). Each is under its method's name: the screened hybrid HSE06; DD-PBE0, an unscreened hybrid with a share of 1/ε∞ = 0.177 of exact exchange (with ε∞ from r²SCAN in our DFT code); the meta-GGA r²SCAN; or the GGA PBEsol. With less exact exchange a trapped carrier tends to spread further. The cell has 130 sites, on r²SCAN's lattice from our DFT code, with the Γ point alone, a cutoff of 405 eV and the PAW files Mg_pv, O, Sr_sv_GW and Ti_sv. The starting structure and the spin came from an earlier search over sites, shapes and spins, in r²SCAN and HSE06 in our DFT code. HSE06 relaxed it at that spin, aiming at forces under 0.05 eV/Å. Each method was then made self-consistent at that one structure and spin, from HSE06's orbitals. The contact term includes VASP's perturbative term for the core's polarisation at O and Ti, which VASP finds with a GGA's potential in every method. It leaves out the frozen core's polarisation at Mg and Sr. The calculation is scalar-relativistic, with no spin–orbit coupling, and so has no g shift and no orbital term. It has no vibrations either. Nuclear spins, moments and abundances are from EasySpin's table, after Stone (IAEA INDC(NDS)-0658 and 0650).", "lab_check": "For nuclei other than transition-metal guests' own, the method passed its check against 73 measured couplings of 45 centres: HSE06's median error in a coupling's size was 7%, with 65 within 30%. DD-PBE0's was 7%, r²SCAN's 10% and PBEsol's 19%. HSE06's median error in 16 measured quadrupole couplings' sizes was 8%, and 58 of 71 centres had the point group of their source's model. Signs weren't checked, and many of the measured values were read from abstracts or from others' tables. Another 8 measured centres have no finished calculation.", "known_error": "In tests in HSE06 on a few centres, the largest coupling of the atom with the most spin changed by up to 7% in a cell twice as large (5 centres, in SiC, AlN, Si₃N₄ and HfO₂), by up to 3% with a higher cutoff and finer grids (9 centres), and by under 1% when relaxed further (10). In the first two of those tests, weaker couplings changed by up to 11% and 6%. All of those were at the Γ point. For five more centres in smaller cells of InGaZnO₄, In₂O₃ and ZnO, three of them at a mean-value point, the higher cutoff and finer grids changed none by over 4%. In narrower gaps the spin reaches further, and the errors are larger: for Se⁺ in Si, in PBEsol, 512 sites on a mesh changed the nearest Si's coupling by about 20%, and a weaker one by over a factor of two. Each PAW file was tested on a few small radicals or free ions, against all-electron X2C in PySCF in the same functional, with the coupling's operator by our own code. Each isotope below has VASP's error in a for the worst test with s-like spin, and for the worst with pure p or d spin, whose a comes from polarisation alone, where there was such a test. Those errors are percentages of the all-electron HSE06 value, and a positive one lies on the side away from zero. With p or d spin, much of r²SCAN's and PBEsol's difference from HSE06 in a is this error in the core's treatment, so b and the atoms' spins compare the functionals more fairly. The field gradients weren't tested in that way. Quadrupole couplings of B, Zn, Ga, Ge and In may be somewhat off. Searching 61 defects again, with three times the random moves, found a lower state at 7 of their 183 stable charges (4%).", "definitions": "Couplings are for H = S·A·I, with the state's whole spin S, and include the sign of the isotope's magnetic moment. The isotropic part a is the contact term. The axial part b is half of the dipolar principal value of largest size, so an axial tensor has a + 2b along its axis and a − b across it. At g = 2, 28.0 MHz splits a line by 1 mT. Vzz is the electric field gradient's principal value of largest size, and η is |Vxx − Vyy|/|Vzz|. In the methods other than HSE06, b and Vzz are from the principal values whose axes lie nearest to HSE06's. An atom's spin is the net spin, in electrons, of all the space that is nearer to it than to any other atom, so a vacancy's is shared among its neighbours. The parts by angular momentum are those within its PAW sphere, which misses much of a diffuse orbital and can take in some of a neighbour's. Places are in Å from the defect's middle. They and the axes are in the Cartesian frame of the primitive cell below. A small v is a vacancy.", "notes": ["In the search this charge was never the lowest, at any Fermi level in the gap, so it would be seen only out of equilibrium, as after light or irradiation.", "A list of an atom's neighbours stops at twelve, so more can lie within its range of lengths.", "In the search for starts, HSE06's perfect cell of this host gained energy by distorting, so some of the distortion here may be the host's own."], "structure_in_HSE06": {"in_words": "One Mg lies on a 6-fold site of Ti, with 6 O at 2.02 to 2.10 Å.", "atoms_as_element_x_y_z_spin": ["Mg 0.00 0.00 0.00 0.00", "O -1.32 1.53 -0.03 0.00", "O 1.54 1.32 0.09 0.00", "O 1.27 -1.58 0.05 0.02", "O 0.07 0.01 -2.03 0.00", "O -0.08 -0.06 2.04 0.00", "O -1.65 -1.30 -0.04 0.52", "Sr -0.01 2.68 1.93 0.00", "Sr 0.00 2.68 -1.97 0.00", "Sr 2.74 -0.07 1.93 0.00", "Sr 2.74 -0.06 -1.98 0.00", "Sr -2.76 -0.04 1.97 0.00", "Sr -2.75 -0.04 -1.99 0.00", "Sr 0.00 -2.83 1.96 0.00", "Sr 0.01 -2.82 -2.02 0.00", "O -4.03 -1.41 0.05 0.43"]}, "spin_on_all_atoms_by_element": {"HSE06": {"Mg": 0.0, "O": 1.07, "Sr": -0.01, "Ti": -0.06}, "DD-PBE0": {"Mg": 0.0, "O": 1.06, "Sr": -0.01, "Ti": -0.06}, "r²SCAN": {"Mg": 0.0, "O": 1.07, "Sr": -0.01, "Ti": -0.06}, "PBEsol": {"Mg": 0.0, "O": 1.06, "Sr": -0.01, "Ti": -0.05}}, "isotopes": {"²⁵Mg": {"I": "5/2", "γ/2π_MHz/T": -2.608, "Q_barn": 0.199, "natural_abundance_percent": 10.0, "tests_on_radicals": {"with s-like spin": {"all_electron_a_in_HSE06_MHz": -177, "VASP's_error_percent": {"HSE06": 0, "r²SCAN": -6, "PBEsol": 0}}, "VASP's_error_in_b_in_HSE06_percent": 1}}, "¹⁷O": {"I": "5/2", "γ/2π_MHz/T": -5.774, "Q_barn": -0.0256, "natural_abundance_percent": 0.038, "tests_on_radicals": {"with s-like spin": {"all_electron_a_in_HSE06_MHz": -275, "VASP's_error_percent": {"HSE06": 3, "r²SCAN": 15, "PBEsol": 6}}, "with pure p spin": {"all_electron_a_in_HSE06_MHz": -58.8, "VASP's_error_percent": {"HSE06": 5, "r²SCAN": 69, "PBEsol": 19}}, "VASP's_error_in_b_in_HSE06_percent": 2}}, "⁸⁷Sr": {"I": "9/2", "γ/2π_MHz/T": -1.851, "Q_barn": 0.305, "natural_abundance_percent": 7.0, "tests_on_radicals": {"with s-like spin": {"all_electron_a_in_HSE06_MHz": -405, "VASP's_error_percent": {"HSE06": -2, "r²SCAN": 24, "PBEsol": -1}}, "VASP's_error_in_b_in_HSE06_percent": 8}}, "⁴⁷Ti": {"I": "5/2", "γ/2π_MHz/T": -2.404, "Q_barn": 0.302, "natural_abundance_percent": 7.44, "tests_on_radicals": {"with pure d spin": {"all_electron_a_in_HSE06_MHz": 54.8, "VASP's_error_percent": {"HSE06": 21, "r²SCAN": -7}}, "with s-like spin": {"all_electron_a_in_HSE06_MHz": -40.1, "VASP's_error_percent": {"HSE06": -18, "r²SCAN": 28, "PBEsol": -20}}, "VASP's_error_in_b_in_HSE06_percent": 6}}}, "about_the_shells": "No symmetry was imposed on the runs. The approximate point group has those of the crystal's operations that keep the nearby atoms within 0.07 Å (0.2 Å in a flexible network, if its bonds match), and the main spins and their couplings within 15%, in HSE06 or on a mesh if one was run. Spins and tensors are averaged over it, since the supercell and its k-point often have less symmetry than the defect. Where they split like nuclei by more than that, the group found is too low. A shell is the nuclei of one element that lie about as far from the defect's middle and whose principal values match within about 5% of the largest, by symmetry or by chance. Its values are their mean, and its place, neighbours and axis are those of one of them. Only the defect's own atoms, those with the most spin and the most strongly coupled are given, and none that lies nearly as close to the defect's image in the next cell. The values are for one frozen structure, whose spin can be gathered on fewer atoms than ESR finds. A real centre that hops or tunnels between like distortions shows their average, and one on another of the host's sites may differ.", "approximate_point_group": "C1", "shells": [{"nucleus": "²⁵Mg", "count": 1, "role": "the defect's own", "place_Å": "0.00 0.00 0.00", "from_the_nearest_atom_with_the_most_spin_Å": 2.1, "neighbours": "6 O at 2.02 to 2.10 Å", "spin_on_each_atom": {"HSE06": 0.003, "DD-PBE0": 0.003, "r²SCAN": 0.002, "PBEsol": 0.002}, "spin_in_its_sphere_in_HSE06": {"d": 0.001}, "isotropic_a_MHz": {"HSE06": 0.69, "DD-PBE0": 0.64, "r²SCAN": 0.66, "PBEsol": 0.36}, "axial_b_MHz": {"HSE06": -0.44, "DD-PBE0": -0.42, "r²SCAN": -0.37, "PBEsol": -0.31}, "principal_values_in_HSE06_MHz": [1.15, 1.13, -0.19], "axis_of_b_in_HSE06": "0.76 0.65 0.02", "quadrupole_coupling_eQVzz/h_MHz": {"HSE06": 3.46, "DD-PBE0": 3.19, "r²SCAN": 2.95, "PBEsol": 2.2}, "η_in_HSE06": 0.31}, {"nucleus": "¹⁷O", "count": 1, "role": "the one with the most spin in HSE06", "place_Å": "-1.65 -1.30 -0.04", "neighbours": "1 Ti at 1.95 Å, 1 Mg at 2.10 Å and 2 Sr at 2.57 to 2.61 Å", "spin_on_each_atom": {"HSE06": 0.524, "DD-PBE0": 0.493, "r²SCAN": 0.453, "PBEsol": 0.378}, "spin_in_its_sphere_in_HSE06": {"s": 0.009, "p": 0.44}, "isotropic_a_MHz": {"HSE06": -40.6, "DD-PBE0": -33.6, "r²SCAN": -59.9, "PBEsol": -19.4}, "core's_part_of_a_in_HSE06_MHz": 70.4, "axial_b_MHz": {"HSE06": -81.3, "DD-PBE0": -76.4, "r²SCAN": -70.1, "PBEsol": -56.2}, "principal_values_in_HSE06_MHz": [-203, 41.3, 40.2], "axis_of_b_in_HSE06": "0.94 -0.33 -0.04", "quadrupole_coupling_eQVzz/h_MHz": {"HSE06": -9.5, "DD-PBE0": -8.82, "r²SCAN": -7.84, "PBEsol": -6.1}, "η_in_HSE06": 0.15}, {"nucleus": "¹⁷O", "count": 1, "place_Å": "-4.03 -1.41 0.05", "from_the_nearest_atom_with_the_most_spin_Å": 2.38, "neighbours": "2 Ti at 1.98 to 2.11 Å and 3 Sr at 2.68 to 2.79 Å", "spin_on_each_atom": {"HSE06": 0.43, "DD-PBE0": 0.424, "r²SCAN": 0.399, "PBEsol": 0.35}, "spin_in_its_sphere_in_HSE06": {"s": 0.009, "p": 0.368}, "isotropic_a_MHz": {"HSE06": -44.8, "DD-PBE0": -37.8, "r²SCAN": -60.0, "PBEsol": -22.9}, "core's_part_of_a_in_HSE06_MHz": 59.3, "axial_b_MHz": {"HSE06": -68.0, "DD-PBE0": -66.8, "r²SCAN": -62.7, "PBEsol": -52.9}, "principal_values_in_HSE06_MHz": [-181, 23.7, 22.8], "axis_of_b_in_HSE06": "0.92 0.40 -0.04", "quadrupole_coupling_eQVzz/h_MHz": {"HSE06": -7.37, "DD-PBE0": -7.2, "r²SCAN": -6.5, "PBEsol": -5.29}, "η_in_HSE06": 0.31}, {"nucleus": "¹⁷O", "count": 1, "place_Å": "-6.83 -1.37 -0.05", "from_the_nearest_atom_with_the_most_spin_Å": 5.18, "neighbours": "2 Ti at 1.90 to 2.06 Å and 4 Sr at 2.75 to 2.79 Å", "spin_on_each_atom": {"HSE06": 0.036, "DD-PBE0": 0.043, "r²SCAN": 0.054, "PBEsol": 0.064}, "spin_in_its_sphere_in_HSE06": {"s": 0.001, "p": 0.033}, "isotropic_a_MHz": {"HSE06": -5.46, "DD-PBE0": -5.05, "r²SCAN": -8.78, "PBEsol": -4.07}, "core's_part_of_a_in_HSE06_MHz": 5.39, "axial_b_MHz": {"HSE06": -6.21, "DD-PBE0": -7.19, "r²SCAN": -8.81, "PBEsol": -9.93}, "principal_values_in_HSE06_MHz": [-17.9, 0.8, 0.7], "axis_of_b_in_HSE06": "0.90 -0.43 0.03", "quadrupole_coupling_eQVzz/h_MHz": {"HSE06": -1.19, "DD-PBE0": -1.2, "r²SCAN": -1.28, "PBEsol": -1.37}, "η_in_HSE06": 0.96}, {"nucleus": "¹⁷O", "count": 1, "place_Å": "1.27 -1.58 0.05", "from_the_nearest_atom_with_the_most_spin_Å": 2.94, "neighbours": "1 Ti at 1.82 Å, 1 Mg at 2.03 Å and 3 Sr at 2.61 to 2.83 Å", "spin_on_each_atom": {"HSE06": 0.024, "DD-PBE0": 0.027, "r²SCAN": 0.033, "PBEsol": 0.038}, "spin_in_its_sphere_in_HSE06": {"s": 0.001, "p": 0.022}, "isotropic_a_MHz": {"HSE06": -4.61, "DD-PBE0": -4.17, "r²SCAN": -6.45, "PBEsol": -3.14}, "core's_part_of_a_in_HSE06_MHz": 3.6, "axial_b_MHz": {"HSE06": -4.31, "DD-PBE0": -4.74, "r²SCAN": -5.72, "PBEsol": -6.08}, "principal_values_in_HSE06_MHz": [-13.2, -0.35, -0.26], "axis_of_b_in_HSE06": "1.00 0.03 0.01", "quadrupole_coupling_eQVzz/h_MHz": {"HSE06": -0.7, "DD-PBE0": -0.74, "r²SCAN": -0.86, "PBEsol": -0.97}, "η_in_HSE06": 0.24}, {"nucleus": "¹⁷O", "count": 1, "place_Å": "-1.25 -4.04 -0.01", "from_the_nearest_atom_with_the_most_spin_Å": 2.77, "neighbours": "2 Ti at 1.88 to 2.03 Å and 2 Sr at 2.63 to 2.66 Å", "spin_on_each_atom": {"HSE06": 0.014, "DD-PBE0": 0.017, "r²SCAN": 0.023, "PBEsol": 0.03}, "spin_in_its_sphere_in_HSE06": {"p": 0.014}, "isotropic_a_MHz": {"HSE06": -1.75, "DD-PBE0": -1.49, "r²SCAN": -2.97, "PBEsol": -1.27}, "core's_part_of_a_in_HSE06_MHz": 2.26, "axial_b_MHz": {"HSE06": -3.01, "DD-PBE0": -3.37, "r²SCAN": -4.22, "PBEsol": -4.99}, "principal_values_in_HSE06_MHz": [-7.77, 1.61, 0.9], "axis_of_b_in_HSE06": "0.03 1.00 -0.06", "quadrupole_coupling_eQVzz/h_MHz": {"HSE06": -1.2, "DD-PBE0": -1.12, "r²SCAN": -1.07, "PBEsol": -0.95}, "η_in_HSE06": 0.43}, {"nucleus": "⁸⁷Sr", "count": 1, "place_Å": "-2.76 -0.04 1.97", "from_the_nearest_atom_with_the_most_spin_Å": 2.61, "neighbours": "12 O at 2.61 to 2.92 Å", "spin_on_each_atom": {"HSE06": -0.004, "DD-PBE0": -0.004, "r²SCAN": -0.003, "PBEsol": -0.002}, "spin_in_its_sphere_in_HSE06": {"s": -0.003, "d": -0.003}, "isotropic_a_MHz": {"HSE06": 4.91, "DD-PBE0": 4.33, "r²SCAN": 4.82, "PBEsol": 2.73}, "axial_b_MHz": {"HSE06": -0.33, "DD-PBE0": -0.32, "r²SCAN": -0.29, "PBEsol": -0.24}, "principal_values_in_HSE06_MHz": [5.48, 5.0, 4.24], "axis_of_b_in_HSE06": "0.95 0.02 -0.31", "quadrupole_coupling_eQVzz/h_MHz": {"HSE06": 13.1, "DD-PBE0": 13.3, "r²SCAN": 14.6, "PBEsol": 14.6}, "η_in_HSE06": 0.87}, {"nucleus": "⁴⁷Ti", "count": 1, "place_Å": "-2.74 -2.91 -0.06", "from_the_nearest_atom_with_the_most_spin_Å": 1.95, "neighbours": "6 O at 1.87 to 2.08 Å", "spin_on_each_atom": {"HSE06": -0.039, "DD-PBE0": -0.035, "r²SCAN": -0.033, "PBEsol": -0.025}, "spin_in_its_sphere_in_HSE06": {"s": -0.002, "p": -0.004, "d": -0.038}, "isotropic_a_MHz": {"HSE06": 4.62, "DD-PBE0": 4.17, "r²SCAN": 5.85, "PBEsol": 3.08}, "core's_part_of_a_in_HSE06_MHz": -1.97, "axial_b_MHz": {"HSE06": -0.26, "DD-PBE0": -0.2, "r²SCAN": -0.19, "PBEsol": -0.05}, "principal_values_in_HSE06_MHz": [5.0, 4.76, 4.1], "axis_of_b_in_HSE06": "0.04 0.03 1.00", "quadrupole_coupling_eQVzz/h_MHz": {"HSE06": 22.3, "DD-PBE0": 22.4, "r²SCAN": 23.1, "PBEsol": 22.9}, "η_in_HSE06": 0.64}], "agreement_between_methods": {"about": "Each is against HSE06. The overlap is 1 − Σ|s − s′|/Σ(|s| + |s′|) over all atoms, and is 1 where their spins are the same. The counts and the mean are over the shells above that have a principal value of 5 MHz or more in HSE06, and the mean is of the changes' sizes, in the principal value whose axis lies nearest to that of HSE06's largest.", "DD-PBE0": {"overlap_of_the_atoms'_spins": 0.97, "shells_with_the_same_sign_of_a": "7 of 7", "same_strongest_shell": true, "mean_change_in_the_largest_principal_value_percent": 8}, "r²SCAN": {"overlap_of_the_atoms'_spins": 0.9, "shells_with_the_same_sign_of_a": "7 of 7", "same_strongest_shell": true, "mean_change_in_the_largest_principal_value_percent": 23}, "PBEsol": {"overlap_of_the_atoms'_spins": 0.79, "shells_with_the_same_sign_of_a": "7 of 7", "same_strongest_shell": true, "mean_change_in_the_largest_principal_value_percent": 34}}, "host_crystal": {"space_group": "I4/mcm", "primitive_cell_Å": ["-5.5178 0.0000 0.0000", "0.0000 -5.5178 0.0000", "2.7589 2.7589 3.9129"], "supercell_matrix": [[-2, 1, 0], [-1, -1, 1], [2, 1, 3]], "nearest_image_Å": 12.3}, "run_times": ["a rough start in PBEsol or PBEsol+U, an HSE06 relaxation, and the couplings in HSE06 and then in the three other methods, in VASP (130 atoms): 6,761 s on 16 vCPUs (AMD EPYC)."]}